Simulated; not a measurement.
{"formula": "KAg3S2", "space_group": "Fd-3m", "property": "large polarons", "method": {"name": "r²SCAN, by Fröhlich's model and Feynman's solution of it, from the band masses, the Born charges and the vibrations at Γ", "program": "dft", "known_error": "In our tests on six simple semiconductors and halides, the electrons' coupling lay within 20% of the value that follows from measurements in five (listed by Devreese, arXiv:cond-mat/0004497) and was half of it in CuCl (whose measured phonon we took from memory), and holes, edges of d or f bands and compounds of Pb, Bi or Po weren't tested."}, "notes": ["Masses are in electron masses, at the polar phonons' energy from each band edge, and α is the Fröhlich coupling. The model leaves out short-range forces, which can trap a carrier whatever its α.", "The remaining notes are on the crystal's structure and ground state.", "r²SCAN puts Cu's and Ag's filled d levels too high, so such a compound's gap is typically 0.6 to 1.1 eV too narrow, and can close."], "caution": "Some of these results are doubtful; see the notes after them.", "values": {"electron_frohlich_coupling": null, "electron_polaron_binding_meV": null, "electron_polaron_mass_m_e": null, "hole_frohlich_coupling": null, "hole_polaron_binding_meV": null, "hole_polaron_mass_m_e": null, "mean_longitudinal_polar_phonon_meV": null}, "structure": {"origin_choice": 2, "cell": {"a": 13.109}, "sites": [["K", "16c", 0, 0, 0], ["Ag", "48f", 0.4634, 0.125, 0.125], ["S", "32e", 0.2448, 0.2448, 0.2448]], "relaxed_in": "r²SCAN", "starting_structure": "a calculated one from the Materials Project"}, "ground_state": {"method": "r²SCAN", "program": "dft", "energy_above_hull_meV_per_atom": 17, "magnetic_order": "none"}, "notes_on_the_results": {"notes": ["A vibration at Γ is too near zero to tell whether the crystal would distort. It lies at 19i cm⁻¹, and its kinetic energy is 96% Ag.", "ε∞ is 5.39. What follows is for the undistorted crystal, and leaves out any vibration that stays imaginary with the long wave's own field. By the others, 1/ε∞ − 1/ε₀, as a mean over directions, is 0.0751. The longitudinal polar modes that screen most lie between 8 and 39 meV. One mean stands for them only roughly. Of all this, only ε∞ counts as a value.", "Electrons, at Γ: the conductivity mass is 0.29, and α uses ⟨√m⟩² = 0.29. Summed over the polar modes, α is 1.05, and with a mean phonon of 21 meV the length √(ħ/2mω) is 25.1 Å. The polaron is bound by 22.6 meV, and its mass is 0.34. None of these numbers for the electrons counts as a value, since the crystal may distort.", "Holes, at Γ: the conductivity mass is 1.8, and α uses ⟨√m⟩² = 1.9, over 2 bands. Summed over the polar modes, α is 2.68, and with a mean phonon of 21 meV the length √(ħ/2mω) is 9.8 Å. The polaron is bound by 58.9 meV, and its mass is 3.2. The bands' mixing, which is left out, would make the polaron heavier. None of these numbers for the holes counts as a value, since the crystal may distort."]}, "run_times": {"this_property": ["r²SCAN DFPT Γ-point phonons, permittivity and Born charges with their ground state (24 atoms, 3×3×3 k-mesh, further k-points of its own for the field's response): 63 s on 16 vCPUs (AMD EPYC).", "r²SCAN single point with band energies (24 atoms, 16 k-points, bands at 49 k-points): 21 s on 16 vCPUs (AMD EPYC).", "Together these used 22 vCPU-minutes."]}}